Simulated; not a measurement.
{"series": "On GaN(0001), with three F for every four top Ga atoms, MCl₄ hands one Cl to one Ga atom, and leaves with one of the surface's halogen atoms", "what_changes": "the central atom M", "about": "These values are gathered from the members' own records, and the series may have further members that aren't given here. A pair of members is compared in the methods that have both. The methods disagree on it if two put it in opposite orders, each by more than any stated margin, and it's otherwise too close to tell if one is within that margin. Signs are counted likewise. A percentage is null where the mean size is within the margin. Agreement between methods doesn't show that they're right.", "quantities": [{"quantity": "the adsorption energy, in eV", "methods_and_checks": ["A model of a step in thermal atomic layer etching. Materials and reagents are varied systematically, so this pair needn't be a known or workable etch. A star marks what is bound to the surface. Each gas is the one written molecule, though some would condense or form dimers, as those of Al and Ga do strongly. Plane-wave PAW DFT on slabs in the DFT code, with no zero-point terms. A learned potential proposed the structures, r²SCAN+rVV10 converged them, and any other method is a single point on those. This sort missed our check against the temperatures at which chlorosilanes begin to exchange Cl for F on fluoride powders, which tests only an order. Over 14 cases, the path's highest point over the free reagent in r²SCAN+rVV10 put 16 of 22 like pairs (73%) in the measured order, where the mark was 75% and chance gives 50%. No other reagent or sort of surface was tested. Si(CH₃)₄, which doesn't react, lay above SiCl₄ on 5 of the 5 fluorides that have both values, where the mark was 5 of 6. No single step's measured barrier was found. RPBE has no dispersion term, so can put a state that dispersion binds, as it does a large adsorbed molecule, far too high. The methods' agreement is therefore also counted without it. A search with twice the effort and another seed led DFT to a highest saddle or a product over 0.1 eV lower in 8 of 28 repeated cases (by up to 1.19 eV), and to another sort of outcome in 3. On bare oxides alone, it found a lower one in 4 of 7. "], "members": [{"member": "Si", "note": "F* + SiCl₄ → Cl* + SiFCl₃. The gas is bound as an adduct, by its Si to the surface's F. Its own record lists a doubt. ", "r²SCAN+rVV10": -0.99, "HSE06-D3(BJ)": -1.0, "rev-vdW-DF2": -0.67, "RPBE": 0.75, "ωB97M-V": -1.0}, {"member": "Ti", "note": "F* + TiCl₄ → Cl* + TiFCl₃. The gas is bound as an adduct, by its Ti to the surface's F. Its own record lists a doubt.", "r²SCAN+rVV10": -2.59, "HSE06-D3(BJ)": -2.68, "rev-vdW-DF2": -2.02, "RPBE": -0.53, "ωB97M-V": -2.57}], "agreement": {"margin": 0.03, "all methods but RPBE": {"on_each_member's_sign": {"agree": 2, "disagree": 0}, "on_each_pair's_order": {"agree": 1, "disagree": 0}}, "all methods": {"on_each_member's_sign": {"agree": 1, "disagree": 1}, "on_each_pair's_order": {"agree": 1, "disagree": 0}}, "HSE06-D3(BJ) against r²SCAN+rVV10": {"on_each_member's_sign": {"agree": 2, "disagree": 0}, "on_each_pair's_order": {"agree": 1, "disagree": 0}, "mean_difference": -0.05, "mean_absolute_difference_as_percent_of_the_mean_size": 2.8, "mean_absolute_difference_in_changes_between_members_as_percent_of_their_mean_size": 5.0}, "rev-vdW-DF2 against r²SCAN+rVV10": {"on_each_member's_sign": {"agree": 2, "disagree": 0}, "on_each_pair's_order": {"agree": 1, "disagree": 0}, "mean_difference": 0.445, "mean_absolute_difference_as_percent_of_the_mean_size": 24.9, "mean_absolute_difference_in_changes_between_members_as_percent_of_their_mean_size": 15.6}, "ωB97M-V against r²SCAN+rVV10": {"on_each_member's_sign": {"agree": 2, "disagree": 0}, "on_each_pair's_order": {"agree": 1, "disagree": 0}, "mean_difference": 0.005, "mean_absolute_difference_as_percent_of_the_mean_size": 0.8, "mean_absolute_difference_in_changes_between_members_as_percent_of_their_mean_size": 1.9}, "RPBE against r²SCAN+rVV10": {"on_each_member's_sign": {"agree": 1, "disagree": 1}, "on_each_pair's_order": {"agree": 1, "disagree": 0}, "mean_difference": 1.9, "mean_absolute_difference_as_percent_of_the_mean_size": 106.1, "mean_absolute_difference_in_changes_between_members_as_percent_of_their_mean_size": 20.0}}}, {"quantity": "the reaction energy, in eV", "methods_and_checks": ["A model of a step in thermal atomic layer etching. Materials and reagents are varied systematically, so this pair needn't be a known or workable etch. A star marks what is bound to the surface. Each gas is the one written molecule, though some would condense or form dimers, as those of Al and Ga do strongly. Plane-wave PAW DFT on slabs in the DFT code, with no zero-point terms. A learned potential proposed the structures, r²SCAN+rVV10 converged them, and any other method is a single point on those. This sort missed our check against the temperatures at which chlorosilanes begin to exchange Cl for F on fluoride powders, which tests only an order. Over 14 cases, the path's highest point over the free reagent in r²SCAN+rVV10 put 16 of 22 like pairs (73%) in the measured order, where the mark was 75% and chance gives 50%. No other reagent or sort of surface was tested. Si(CH₃)₄, which doesn't react, lay above SiCl₄ on 5 of the 5 fluorides that have both values, where the mark was 5 of 6. No single step's measured barrier was found. RPBE has no dispersion term, so can put a state that dispersion binds, as it does a large adsorbed molecule, far too high. The methods' agreement is therefore also counted without it. A search with twice the effort and another seed led DFT to a highest saddle or a product over 0.1 eV lower in 8 of 28 repeated cases (by up to 1.19 eV), and to another sort of outcome in 3. On bare oxides alone, it found a lower one in 4 of 7. "], "members": [{"member": "Si", "note": "F* + SiCl₄ → Cl* + SiFCl₃. The surface after is in the lowest form that was found with the ligand on that atom, and not the path's own. In that form, a ligand is mainly bonded to a neighbouring Ga atom. Its own record lists a doubt.", "r²SCAN+rVV10": -0.99, "rev-vdW-DF2": -0.95, "RPBE": -0.77, "HSE06-D3(BJ)": -1.08, "ωB97M-V": -0.99}, {"member": "Ti", "note": "F* + TiCl₄ → Cl* + TiFCl₃. The surface after is in the lowest form that was found with the ligand on that atom, and not the path's own. In that form, a ligand is mainly bonded to a neighbouring Ga atom. Its own record lists a doubt.", "r²SCAN+rVV10": -0.67, "rev-vdW-DF2": -0.67, "RPBE": -0.56, "HSE06-D3(BJ)": -0.79, "ωB97M-V": -0.71}], "agreement": {"margin": 0.03, "all methods but RPBE": {"on_each_member's_sign": {"agree": 2, "disagree": 0}, "on_each_pair's_order": {"agree": 1, "disagree": 0}}, "all methods": {"on_each_member's_sign": {"agree": 2, "disagree": 0}, "on_each_pair's_order": {"agree": 1, "disagree": 0}}, "rev-vdW-DF2 against r²SCAN+rVV10": {"on_each_member's_sign": {"agree": 2, "disagree": 0}, "on_each_pair's_order": {"agree": 1, "disagree": 0}, "mean_difference": 0.02, "mean_absolute_difference_as_percent_of_the_mean_size": 2.4, "mean_absolute_difference_in_changes_between_members_as_percent_of_their_mean_size": 12.5}, "HSE06-D3(BJ) against r²SCAN+rVV10": {"on_each_member's_sign": {"agree": 2, "disagree": 0}, "on_each_pair's_order": {"agree": 1, "disagree": 0}, "mean_difference": -0.105, "mean_absolute_difference_as_percent_of_the_mean_size": 12.7, "mean_absolute_difference_in_changes_between_members_as_percent_of_their_mean_size": 9.4}, "ωB97M-V against r²SCAN+rVV10": {"on_each_member's_sign": {"agree": 2, "disagree": 0}, "on_each_pair's_order": {"agree": 1, "disagree": 0}, "mean_difference": -0.02, "mean_absolute_difference_as_percent_of_the_mean_size": 2.4, "mean_absolute_difference_in_changes_between_members_as_percent_of_their_mean_size": 12.5}, "RPBE against r²SCAN+rVV10": {"on_each_member's_sign": {"agree": 2, "disagree": 0}, "on_each_pair's_order": {"agree": 1, "disagree": 0}, "mean_difference": 0.165, "mean_absolute_difference_as_percent_of_the_mean_size": 19.9, "mean_absolute_difference_in_changes_between_members_as_percent_of_their_mean_size": 34.4}}}]}